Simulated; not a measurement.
{"formula": "Tm3B5O12", "space_group": "Pmna", "property": "relaxed structure and formation energy", "method": {"name": "r²SCAN", "program": "our DFT code", "known_error": "On compounds of trivalent lanthanides with 4f in the core in our tests, it missed measured volumes by 1.5% and five formation enthalpies by 0.1 eV per atom on average."}, "notes": ["A learned potential took the relaxation's first steps, and DFT finished it. No distortion of lower symmetry was looked for, except any that an order of spins or orbitals brings, so the crystal may be unstable against one.", "The hull is built from a list of measured and predicted phases of these elements, in the same method. Most of those were relaxed by a learned potential and then loosely by DFT, which in a few left the potential's cell as it was.", "A label such as Tm1 counts that element's sites, in the structure's order.", "The measured crystal that matches it was made under high pressure, and may be only metastable at normal pressure.", "Our list of phases has no other structure of this formula, so none was compared.", "Tm is calculated as trivalent, with its 4f electrons held in the core, so their moment and levels are left out. Its PAW file is pslibrary's, regenerated with an added f projector that was set by agreement with VASP.", "The gap in r²SCAN is usually too narrow, but the 4f levels that are left out, above all Pr's and Tb's, can really lie inside a wide gap, and make the real one narrower still."], "structure": {"cell": {"a": 12.738, "b": 4.569, "c": 12.42}, "sites": [["Tm", "4e", 0.1323, 0, 0], ["Tm", "8i", 0.1354, -0.0019, 0.3065], ["B", "4f", 0.3384, 0.5, 0], ["B", "4h", 0, 0.4567, 0.6263], ["B", "4h", 0, 0.4626, 0.8506], ["B", "8i", 0.2019, 0.4678, 0.1509], ["O", "4g", 0.25, 0.3402, 0.25], ["O", "4h", 0, 0.2417, 0.9301], ["O", "4h", 0, 0.2399, 0.3602], ["O", "4h", 0, 0.3034, 0.7386], ["O", "8i", 0.095, 0.3392, 0.1452], ["O", "8i", 0.0959, 0.3346, 0.5743], ["O", "8i", 0.2042, 0.2212, 0.8483], ["O", "8i", 0.2332, 0.3085, 0.4356]], "relaxed_in": "r²SCAN", "before_relaxation": {"source": "a measured one from the Crystallography Open Database", "space_group": "Pmna", "cell": {"a": 12.82, "b": 4.602, "c": 12.477}, "sites": [["Tm", "4e", 0.1325, 0, 0], ["Tm", "8i", 0.1353, 0.0003, 0.3072], ["B", "4f", 0.3377, 0.5, 0], ["B", "4h", 0, 0.458, 0.6248], ["B", "4h", 0, 0.461, 0.8494], ["B", "8i", 0.2011, 0.476, 0.1512], ["O", "4g", 0.25, 0.3459, 0.25], ["O", "4h", 0, 0.24, 0.9286], ["O", "4h", 0, 0.241, 0.3624], ["O", "4h", 0, 0.304, 0.7374], ["O", "8i", 0.0954, 0.3416, 0.1457], ["O", "8i", 0.0966, 0.3348, 0.5731], ["O", "8i", 0.2044, 0.2188, 0.8487], ["O", "8i", 0.2335, 0.3111, 0.4344]]}}, "values": {"formation_energy_eV_per_atom": -3.215, "energy_above_hull_meV_per_atom": 5, "band_gap_eV": 5.97, "gap_is_direct": false, "least_direct_gap_eV": 6.05, "density_g_per_cm3": 6.92, "volume_Å3_per_atom": 9.04, "magnetic_order_without_4f_moments": "none", "dimensions_of_bonding": 3, "is_polar": false, "nearest_neighbours_Å": {"B–O": 1.4, "Tm–O": 2.15}, "neighbours": {"Tm1 and Tm2": "8 O at 2.15 to 2.59 Å [more O from 3.41 Å]", "B1, B2 and B4": "4 O at 1.40 to 1.56 Å", "B3": "4 O (1 at 1.41, 2 at 1.51 and 1 at 1.57 Å)", "O1, O4 and O8": "2 B at 1.49 to 1.57 Å (115 to 134° apart) and 2 Tm at 2.25 to 2.48 Å", "O2 and O3": "1 B at 1.40 to 1.41 Å and 2 Tm at 2.15 to 2.19 Å", "O5": "2 B at 1.49 and 1.51 Å (120° apart) and 2 Tm at 2.42 and 2.59 Å", "O6": "2 B at 1.46 and 1.49 Å (123° apart) and 1 Tm at 2.18 Å", "O7": "1 B at 1.42 Å and 3 Tm (2 at 2.33 and 1 at 2.34 Å)"}, "shortest_distances_of_other_pairs_Å": {"Tm–B": 2.83, "Tm–Tm": 3.24}, "lowest_mixture_of_other_formulas": [{"formula": "TmBO3", "space_group": "C2/c", "share_of_atoms": 0.5, "formation_energy_eV_per_atom": -3.429, "structure_is_by_analogy": true}, {"formula": "TmB3O6", "space_group": "Pnma", "share_of_atoms": 0.5, "formation_energy_eV_per_atom": -3.012, "structure_is_from": "the Materials Project"}], "energy_above_that_mixture_meV_per_atom": 5}, "measured": ["Measured at an unlisted temperature: a = 12.820 Å, b = 4.602 Å and c = 12.477 Å (Emme et al., Chemistry of Materials, 2005; COD 4000576). That crystal was made under high pressure. The relaxed volume is 1.8% smaller. In the measured cell, the relaxed fractional coordinates put every atom within 0.04 Å of its measured place."], "notes_on_the_results": {"notes": ["The formation energy is relative to hcp Tm (with weak ferromagnetic 5d moments in r²SCAN; another order or stacking of that metal may lie slightly lower), α-rhombohedral B and O₂ molecules.", "The relaxed crystal is itself among the listed phases, one from the Materials Project, and the Materials Project or the COD lists a sample in its space group.", "Formation energies here have false steps from one lanthanide to the next. In our tests against measurement, and relative to La₂O₃, the sesquioxides in plain r²SCAN are bound too weakly by 0.4 eV for each Pr, 0.25 for Nd and 0.1 for Sm, and too strongly for Tb to Tm. The energy above the hull mostly cancels these steps. These calculations overstate the lanthanides' contraction. In our r²SCAN tests against measured cells, insulators' volumes were typically 2% too large with Pr or Nd and 1 to 2% too small with Dy to Tm, against 0.5% too large with Y, La or Lu.", "No moments survive from a start with parallel spins.", "The band gap is indirect, from a point near k = (0, 0.38, 0) to Γ. The least direct gap lies at Γ. Here k is in the reciprocal axes of the conventional cell."]}, "run_times": {"relaxation_and_ground_state": ["The learned potential PET-OMat, first guess at the structure, which DFT may not use (80 atoms): 18 s on 4 vCPUs (AMD EPYC).", "Our DFT code, r²SCAN single point, 2 runs (80 atoms): 36 s (72 k-points) and 97 s (12 k-points, spin-polarised) on 16 vCPUs (Intel Xeon).", "Our DFT code, r²SCAN relaxation (80 atoms, 12 k-points, 7 steps): 95 s on 16 vCPUs (Intel Xeon).", "Our DFT code, r²SCAN single point with band energies, 2 runs (80 atoms, 12 k-points): 32 s (bands at 11 k-points) and 68 s (bands at 46 k-points) on 16 vCPUs (Intel Xeon).", "Together these used 89 vCPU-minutes."]}}